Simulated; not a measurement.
{"film": "amorphous In–Ga–Zn oxide (In:Ga:Zn = 3:2:1)", "defect": "one added H", "series": "Added H atoms in amorphous In–Ga–Zn oxide (In:Ga:Zn = 3:2:1), from site to site", "method": "Plane-wave PAW DFT in our DFT code, at the one k-point (¼, ¼, ¼) and at the film's own fixed lattice. r²SCAN found the structures, with the middle of a smooth cutoff at 330 eV in the searches and then at 540 eV. HSE06, DD-PBE0 and HISS are single points at those structures, at 510 eV. DD-PBE0 has 1/ε∞ = 0.267 of exact exchange, by the film's calculated ε∞, and HISS is a double range-separated hybrid. An even number of electrons was relaxed without spin, and then tested for a lower magnetic state in r²SCAN, but in the hybrids only at saddles with a narrow gap. \"HSE06, relaxed\" is no single point, but has each structure converged again in HSE06. At each charge DFT relaxed starting structures about the site, and for a full shell that stayed there a learned potential proposed more. The lowest form at the site was taken, which needn't be the lowest in the cell. Where hops were searched, it then settled, step by step, into any lower minimum that it reaches with its electrons kept, either over less than 0.2 eV or, if that minimum is no hop away, by a way no higher than its lowest hop. Values are for the settled form unless they say otherwise. H was searched throughout one sphere, of radius 3.5 Å about an O, so its forms lie at different places. At +1 it's a hydroxyl. At −1 it was searched as H⁻ on metal, and separately as a hydroxyl beside two electrons that metals trap within 4.2 Å of the H, and a level takes the lower of those in each method unless it says otherwise. That second search mostly began by drawing two metals together as the O between them made way. It had no learned potential, hops or settling, so how fast its form arises is unknown, and charge 0 wasn't started from it. A formation energy has the Fermi level at the conduction edge, counts O from ½O₂ and H from ½H₂ at rest, and has Kumagai and Oba's correction for a charge's images. A level (q/q′) is the Fermi level at which those charges tie. Levels are counted from the same method's conduction edge in the perfect cell, with its atoms at rest, so a negative one is in the gap and a positive one in the band. That edge is at Γ, from a 2×2×2 mesh. Electrons that spread over more than a quarter of the atoms are the band's, and give no value. Atoms' shares and charges, lengths and harmonic wavenumbers are r²SCAN's. A free energy adds the ideal gas and three modes for each atom that comes or goes, and no other change in the film's vibrations or edges. To see whether the glass itself had relaxed, each full shell's form was undone, with any missing O put back in the best of up to 25 holes. A form one hop away wasn't, and may include such a gain. It's the end of one of the lowest few hops, and others may end lower. In, Ga and Zn count as bonded to O within 2.65, 2.35 and 2.5 Å, and to H within 2.45, 2.2 and 2.25. A bond to O is broken or made if it passes that by 0.15 Å on both sides. Coordinates are in Å from the O, the vacant site, the H or the middle of two H.", "film's_making": "The film is modelled by 8 cubic, periodic and stoichiometric cells of 174 atoms, with no surface and no hydrogen of their own. A learned potential cooled each from a melt, at 10 K/ps from 1,900 to 700 K, at no pressure. r²SCAN relaxed the cells to zero pressure, though a cube keeps a shear stress of about 1 GPa, and aged them: it put a vacancy (neutral, and +2) or a proton at each O, or a hydride beside each metal atom, relaxed, undid that and relaxed again, and kept any form that was over 0.04 eV lower with no O–O or metal–metal bond. A wider search can still find lower ones. A sputtered or ALD film isn't made so, and its structure may differ.", "known_errors": "At 34 sites r²SCAN's search was repeated with twice the effort and another seed. Of their 60 forms, 49 kept their energy within 0.05 eV. Seven came out lower, by up to 0.4 eV (about 30% of r²SCAN's gap), and four higher, by up to 0.75. Forms in five compositions were relaxed again in cells eight times as large, in r²SCAN at the lower cutoff and with no new search. Some bare vacancies then gave their electrons to the band, and fell by 0.4 to 1.5 eV (30% of r²SCAN's gap or more), so the small cell can hold forms that a film wouldn't. They were all three neutral ones whose filled level lay within 0.3 eV of the conduction edge, three of 13 from there to 0.7, and seven of nine at +1 within 0.6, but none of 13 deeper forms. With electrons kept at the defect, 39 levels moved by 0.05 eV (root mean square; 4% of that gap), and 81 formation energies by 0.06, but 20 others, in which more than five atoms move over 0.5 Å, by 0.18 (15%). At the same structures, 16 r²SCAN levels differed in VASP by 0.04 eV, and 40 formation energies by 0.07 (root mean squares; 3 and 5% of the gap). From each method's conduction edge, 29 levels lay on average 0.57 eV higher in r²SCAN than in the RPA with G₀W₀'s edge, and 0.40 higher in HSE06 (19 and 14% of G₀W₀'s gap). DD-PBE0's and HISS's differed from the RPA's by 2 and 5% of it (root mean squares), though their gaps are 17% wider. Those tests were made before the hydroxyl was searched at −1. With about twice the starts its energy stayed within 0.05 eV at 17 of 24 sites, fell at six, by up to 0.3 eV (about 25% of r²SCAN's gap), and rose at one, by 0.4. A site then also starts from the whole cell's other minima, which lowered about one in eight, by a median of 0.3 eV and up to 1.2. Others may be missed by as much. In cells eight times as large, 20 forms with two electrons trapped beside one H were relaxed again too. Five of the nine whose filled level lay over r²SCAN's conduction edge or within 0.3 eV of it gave them to the band, but none of 11 deeper ones. With their electrons kept, their levels moved by 0.05 eV (root mean square; 3% of r²SCAN's gap). With the hydroxyl, 13 r²SCAN levels differed in VASP by 0.02 eV (2% of the gap), and 11 lay on average 0.57 eV over the RPA's, HSE06's 0.36 over, DD-PBE0's 0.04 under and HISS's 0.06 over (19, 12, 1 and 2% of G₀W₀'s gap). The correction for images puts its whole charge at the H, which by a model of two point charges lowers its level by about 0.02 eV.", "lab_check": "We found no measured thermodynamic level or formation energy of this defect in an amorphous film, so those and their trends with composition are unchecked. r²SCAN and HSE06 make H a shallow donor in crystalline ZnO, In₂O₃ and β-Ga₂O₃, as H or muonium is observed to be, while DD-PBE0 and HISS put its (+1/−1) level 0.3 eV under β-Ga₂O₃'s conduction edge. In dense amorphous InGaZnO₄ each method makes the lowest H⁺ stabler than the lowest H⁻ up to the conduction edge, in all eight cells, and in HSE06 no neutral atom was stable at any of 58 sites, as measured carriers and muons imply. A hydroxyl beside two trapped electrons, which was searched after that check, is stabler than the cell's lowest H⁺ at the edge in one of them in DD-PBE0 and HISS, and in none in r²SCAN or HSE06. With no bar set, H⁻'s filled level there (at the 50 or so sites where it stood out from the valence band) was on average 27% shallower in HSE06 than a measured state that grows with H but may be OH's, and 3 to 6% deeper in HISS and DD-PBE0. Five of hydrogen's harmonic wavenumbers in crystalline ZnO and In₂O₃ were 5.3% from measured ones in r²SCAN (root mean square, with the stretches' anharmonicity taken out), which just misses our bar of 5%. HSE06's gap of amorphous InGaZnO₄ is 21% under measured ones, and DD-PBE0's and HISS's are 8 to 9% over.", "cell": {"atoms": "In36 Ga24 Zn12 O102", "side_Å": 13.07, "film's_density_g/cm³": 6.15}, "site": "cell 7, site 76, an O that was chosen at random, apart from its cell's others", "cell's_gap_eV": {"r²SCAN": 1.29, "HSE06": 2.39, "DD-PBE0": 3.25, "HISS": 3.32, "HSE06, relaxed": 2.43}, "calculated_static_permittivity_in_the_correction": 14.0, "charges": [{"charge": "+1", "starting_structures": "54, of which 11 went to another place or bonding", "hydrogen_is": "a hydroxyl", "hydrogen": [{"nearest_O_Å": 0.995, "next_O_Å": 1.76, "between_those_O_Å": 2.71, "nearest_O's_metals": "Ga at 1.86 Å (4 O), In at 2.19 Å (6 O)", "Bader_charge_e": 0.64}], "from_the_chosen_site_Å": 3.28, "film's_change": {"furthest_move": "In by 1.11 Å", "move_over_0.5_Å": "2 In and 2 O", "bonds_broken": "3 In–O", "bonds_made": "2 In–O"}, "atoms_within_3.5_Å_xyz": "H 0.00 0.00 0.00; O -0.98 0.01 -0.15; O 1.52 -0.17 0.87; Ga -1.57 0.11 -1.91; In -1.98 1.18 1.42; Zn 1.91 -2.02 0.16; O 0.81 -2.35 -1.45; Ga 2.73 1.26 0.79; O -0.24 0.69 -3.04; In 1.10 0.09 2.94; O 2.09 2.39 -0.48; O -0.63 1.33 3.00; Ga -0.97 -2.83 -1.56", "H's_wavenumbers_cm⁻¹": [3155, 1111, 857], "formation_energy_eV": {"r²SCAN": -1.23, "HSE06": -1.14, "DD-PBE0": -0.79, "HISS": -0.89, "HSE06, relaxed": -1.12}, "of_which_the_images'_correction_in_r²SCAN_eV": 0.11, "to_add_for_a_free_energy_eV": {"for its H, against 0.05 bar of H₂": {"100 °C": 0.44}}}, {"charge": "0", "searched_without": "any start from the hydroxyl beside trapped electrons, which with one electron may be a form too, and the lowest", "starting_structures": "2, of which 1 trapped their charge elsewhere in the film and 1 gave electrons to the conduction band", "no_form": "r²SCAN found none here, and the hybrids weren't tried."}, {"charge": "−1", "searched_as": "H⁻ on metal", "starting_structures": "45, of which 7 went to another place or bonding and 4 gave electrons to the conduction band", "hydrogen_is": "H on metal", "hydrogen": [{"nearest_O_Å": 2.572, "its_metals": "In at 1.76 Å (4 O), In at 2.23 Å (5 O)", "Bader_charge_e": -0.39}], "from_the_chosen_site_Å": 1.79, "film's_change": {"furthest_move": "O by 1.10 Å", "move_over_0.5_Å": "3 O and 1 In", "bonds_broken": "2 In–O", "bonds_made": "2 In–O and 1 Ga–O"}, "atoms_within_3.5_Å_xyz": "H 0.00 0.00 0.00; In 1.29 -0.59 1.04; In -2.13 0.59 -0.31; O -1.65 1.07 1.66; O -1.66 -0.92 -1.76; O 2.41 -0.89 -0.98; Ga 2.71 0.98 -0.92; O 2.77 1.06 0.97; O -1.38 2.72 -0.86; O 1.22 0.33 2.96; O 1.18 -2.57 1.67; O 1.73 1.87 -2.14; O -1.87 -2.36 1.53", "H's_wavenumbers_cm⁻¹": [1658, 678, 436], "formation_energy_eV": {"r²SCAN": 1.16, "HSE06": 1.0, "DD-PBE0": 0.61, "HISS": 0.55, "HSE06, relaxed": 0.98}, "of_which_the_images'_correction_in_r²SCAN_eV": 0.08, "a_lower_form_one_hop_away": {"hop": "from H on metal to a hydroxyl", "barrier_in_r²SCAN_eV": 0.54, "formation_energy_eV": {"r²SCAN": 0.64, "HSE06": 0.41, "DD-PBE0": 0.06, "HISS": 0.14, "HSE06, relaxed": 0.37}}, "to_add_for_a_free_energy_eV": {"for its H, against 0.05 bar of H₂": {"100 °C": 0.28}}}, {"charge": "−1", "searched_as": "a hydroxyl beside two trapped electrons", "starting_structures": "105, of which 7 went to another place or bonding, 52 gave electrons to the conduction band and 5 trapped their charge elsewhere in the film. The structure given was relaxed from a minimum of another search in this cell", "hydrogen_is": "a hydroxyl", "hydrogen": [{"nearest_O_Å": 0.992, "next_O_Å": 1.77, "between_those_O_Å": 2.72, "nearest_O's_metals": "Ga at 1.84 Å (4 O), In at 2.15 Å (6 O)", "Bader_charge_e": 0.64}], "trapped_electrons": {"of_the_highest_filled_level": "In with 3 O has 30% (and gains 0.86 e), Ga with 4 O has 12% (and gains 0.27 e)", "closest_of_those_metals": "In–Ga at 2.69 Å, against 3.19 in the perfect film"}, "from_the_chosen_site_Å": 3.27, "film's_change": {"furthest_move": "O by 1.46 Å", "move_over_0.5_Å": "3 O, 1 Ga and 1 In", "bonds_broken": "3 In–O and 1 Ga–O", "bonds_made": "2 In–O and 1 Ga–O"}, "atoms_within_3.5_Å_xyz": "H 0.00 0.00 0.00; O -0.95 0.21 -0.19; O 1.49 -0.30 0.90; Ga -1.60 -0.04 -1.89; In -2.00 1.11 1.46; Zn 1.82 -2.16 0.15; O 0.68 -2.43 -1.43; Ga 2.64 1.19 0.80; O 1.94 2.34 -0.41; In 1.07 -0.05 2.96; O -0.34 0.55 -3.10; O -0.70 1.18 3.09; Ga -1.09 -3.03 -1.28", "H's_wavenumbers_cm⁻¹": [3195, 1130, 740], "trapped_electrons'_Kohn–Sham_level_eV": {"r²SCAN": -0.5, "HSE06": -1.1, "DD-PBE0": -1.89, "HISS": -1.66, "HSE06, relaxed": -1.18}, "formation_energy_eV": {"r²SCAN": 0.43, "HSE06": 0.09, "DD-PBE0": -0.29, "HISS": -0.35, "HSE06, relaxed": 0.04}, "of_which_the_images'_correction_in_r²SCAN_eV": 0.07, "to_add_for_a_free_energy_eV": {"for its H, against 0.05 bar of H₂": {"100 °C": 0.43}}, "relaxed_at_+1,_in_r²SCAN_at_the_lower_cutoff": {"over_the_form_given_at_+1_eV": 0.17, "film's_furthest_atom_from_its_first_place_Å": 0.56}}], "level_(+1/−1)_from_the_conduction_edge_eV": {"r²SCAN": 0.83, "HSE06": 0.61, "DD-PBE0": 0.25, "HISS": 0.27, "HSE06, relaxed": 0.58}, "that_level_with_each_form_at_−1_eV": {"searched as H⁻ on metal": {"r²SCAN": 1.19, "HSE06": 1.07, "DD-PBE0": 0.7, "HISS": 0.72, "HSE06, relaxed": 1.05}, "searched as a hydroxyl beside two trapped electrons": {"r²SCAN": 0.83, "HSE06": 0.61, "DD-PBE0": 0.25, "HISS": 0.27, "HSE06, relaxed": 0.58}}, "that_level_with_the_lower_forms_one_hop_away_eV": {"r²SCAN": 0.83, "HSE06": 0.61, "DD-PBE0": 0.25, "HISS": 0.27, "HSE06, relaxed": 0.58}, "stable_charge_at_the_conduction_edge,_before_any_hop": {"r²SCAN": "+1", "HSE06": "+1", "DD-PBE0": "+1", "HISS": "+1", "HSE06, relaxed": "+1"}, "those_methods_agree_on_it": true, "notes": ["At charge +1, the film doesn't go back once the defect is undone, but in r²SCAN stays 0.05 eV over where it began.", "In the first form at −1, the film doesn't go back once the defect is undone, but in r²SCAN stays 0.18 eV over where it began."], "note_on_the_runs": "A run of rough relaxations has up to four, with the time of all and the steps of the longest.", "run_times": ["rough r²SCAN relaxations of a search, in our DFT code, 60 runs (174 to 175 atoms): 76 to 3,649 s each on 4 vCPUs (AMD EPYC, Intel Xeon).", "relaxations with a learned potential, and not DFT, 2 runs (175 atoms): 4 to 6 s each on one shared H100.", "r²SCAN relaxation and single point, in our DFT code, 5 runs (174 to 175 atoms): 201 to 702 s each on 8 vCPUs (AMD EPYC, Intel Xeon).", "single points in HSE06, DD-PBE0, HISS, with the search for lower states, in our DFT code, 3 runs (175 atoms): 42 to 50 s each on one H100.", "HSE06 relaxation and single point, in our DFT code, 3 runs (175 atoms): 25 to 29 s each on one H100.", "r²SCAN force constants by finite differences, in our DFT code, 3 runs (175 atoms): 217 to 370 s each on 8 vCPUs (AMD EPYC).", "the molecule H₂ in each method, in our DFT code (2 atoms): 179 s on 8 vCPUs (AMD EPYC).", "rough r²SCAN relaxations of a search, in our DFT code (174 atoms): 15 s on one H200.", "r²SCAN relaxation and single point, in our DFT code (174 atoms): 17 s on one H200.", "single points in HSE06, DD-PBE0, HISS, with the search for lower states, in our DFT code (174 atoms): 40 s on one H200.", "HSE06 relaxation and single point, in our DFT code (174 atoms): 29 s on one H200.", "single points in r²SCAN, HSE06, DD-PBE0, HISS, with the search for lower states, in our DFT code (174 atoms): 172 s on one H200.", "single points in HSE06, with the search for lower states, in our DFT code (174 atoms): 41 s on one H200."]}